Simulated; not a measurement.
{"formula": "Sr3(PO4)2", "space_group": "R-3m", "property": "point defect", "of": {"defect": "C on O's site", "site": ["O", "6c", 0, 0, 0.3294]}, "method": {"name": "DD-RSH-CAM supercell at one k-point, with the atoms held where r²SCAN left them after a search in PBEsol, and corrected for its size", "program": "VASP 6.6.1, with our DFT code for the band gap and the permittivities, and pydefect 0.10.1 for the correction", "known_error": "Four deep acceptors' levels were 0.4 to 1.2 eV deeper than measured."}, "notes": ["In our tests on nine oxides of Zn, Cd or main-group metals, DD-RSH-CAM's gap was always wider than the measured one, by 0.7 eV on average. So this gap may be too wide, and levels may lie nearer one edge or both than is given.", "The remaining notes are on the crystal's structure and ground state.", "The gap in r²SCAN is typically 20 to 30% too narrow, by our tests."], "caution": "Some of these results are doubtful; see the notes after them.", "values": {"host_band_gap_eV": 9.58, "stable_charges": [4, 1, 0, -1, -2], "further_charges_may_be_stable": true, "transition_levels": [{"charges": "+4/+1", "above_valence_band_eV": 3.67, "below_conduction_band_eV": 5.91}, {"charges": "+1/0", "above_valence_band_eV": 4.63, "below_conduction_band_eV": 4.95}, {"charges": "0/-1", "above_valence_band_eV": 5.84, "below_conduction_band_eV": 3.73}, {"charges": "-1/-2", "above_valence_band_eV": 6.36, "below_conduction_band_eV": 3.21}]}, "structure": {"cell": {"a": 5.391, "c": 19.821}, "sites": [["Sr", "3a", 0, 0, 0], ["Sr", "6c", 0, 0, 0.2066], ["P", "6c", 0, 0, 0.4067], ["O", "6c", 0, 0, 0.3294], ["O", "18h", 0.156, 0.844, 0.5668]], "relaxed_in": "r²SCAN", "starting_structure": "a measured one from the Crystallography Open Database"}, "ground_state": {"method": "r²SCAN", "program": "our DFT code", "energy_above_hull_meV_per_atom": 0, "magnetic_order": "none"}, "notes_on_the_results": {"notes": ["Charges from +4 to −2 were calculated, in a supercell of 78 atoms whose images lie 10.6 Å apart. There, at one mean-value k-point, away from Γ, VASP relaxed 25 defect structures with PBEsol, and then, with r²SCAN, the best at each charge that the defect held. A relaxation stops, often at its first step in the second functional, once it is predicted to gain under 4 meV more in the first or 8 meV in the second, and that gain is counted. One that runs out of steps may have up to 50 meV left. The size correction (after Kumagai and Oba) uses a static permittivity of 8.3 to 19.8 by axis. Of two sites it is on the one that is lowest at a charge of −2, by 0.21 eV in PBEsol. Its other charges were started only there, and on another site its levels may differ.", "VASP then ran DD-RSH-CAM on seven of the defect's structures and on the perfect cell, with the atoms held. Those are the states that were stable in r²SCAN or might become so, and the hybrid hasn't tested any other charge. The valence-band top is the perfect cell's highest level, moved by r²SCAN's step from its k-point to the true top, and the gap of 9.6 eV is DD-RSH-CAM's by our DFT code. DD-RSH-CAM's share of exact exchange falls from 100% at short range to 34% at long range, which is the inverse of the crystal's electronic permittivity, and is half way between at 0.3 Å.", "As the Fermi level rises through the gap, the defect's charge goes from +4 to +1, then 0, then −1, then −2. (+4/+1) lies 3.67 eV above the valence-band top and 5.91 eV below the conduction-band bottom. It takes more than one electron at once (negative U), and there the charge +3 lies 0.29 eV higher and +2 lies 0.17 eV higher. (+1/0) lies 4.63 eV above the valence-band top and 4.95 eV below the conduction-band bottom. (0/−1) lies 5.84 eV above the valence-band top and 3.73 eV below the conduction-band bottom. (−1/−2) lies 6.36 eV above the valence-band top and 3.21 eV below the conduction-band bottom.", "Counting from the valence-band top, the study from r²SCAN's energies, in HSE06's gap of 7.4 eV, has (+4/+2) at 1.98 eV; (+2/+1) at 2.04 eV; (+1/0) at 3.04 eV; (0/−1) at 4.18 eV; (−1/−2) at 4.77 eV. That puts (+4/+2) 5.46 eV, (+2/+1) 5.40 eV, (+1/0) 4.40 eV, (0/−1) 3.26 eV and (−1/−2) 2.67 eV below HSE06's conduction-band bottom.", "At a charge of −2, it has 1 P at 1.62 Å and 1 Sr at 2.44 Å, where O had 1 P at 1.53 Å and 1 Sr at 2.44 Å. At a charge of −1, with one unpaired electron and 72% of the atoms' spin on one C, it has 1 P at 1.67 Å and 1 Sr at 2.49 Å, where O had 1 P at 1.53 Å and 1 Sr at 2.44 Å. At a charge of 0, with two unpaired electrons and 75% of the atoms' spin on one C, it has 1 P at 1.73 Å and 1 Sr at 2.56 Å, where O had 1 P at 1.53 Å and 1 Sr at 2.44 Å. At a charge of +1, with one unpaired electron and 71% of the atoms' spin on one C, it has 1 O at 1.49 Å and 1 P at 1.77 Å, where O had 1 P at 1.53 Å, and lies 0.8 Å off the site, and one O atom has moved 0.8 Å towards the defect's site. At a charge of +4, it has 2 O at 1.23 to 1.36 Å, where O had 1 P at 1.53 Å (of which 1 P is now 1.79 Å away), and lies 0.9 Å off the site, and one O atom has moved 2.8 Å towards the defect's site.", "At a charge of +4, DD-RSH-CAM leaves a force of 3.6 eV/Å, net of any in the perfect cell, on an atom, so that state might gain up to some tenths of an eV by relaxing.", "No charge more positive than +4 was calculated, though it may reach one, so a level may be missing. Each charge's spin was chosen at a k-point that splits degenerate levels, and in PBEsol unless another came close there, so a higher one may be the true one. Only the nearest neighbours are listed, so longer bonds may be left out."]}, "run_times": {"this_property": ["Our DFT code, r²SCAN DFPT permittivity and Born charges with their ground state (13 atoms, 108 k-points, further k-points of its own for the field's response): 9 s on 16 vCPUs (AMD EPYC).", "Our DFT code, RPA@r²SCAN dielectric matrix at one q-point with its ground state (13 atoms, 4 k-points, 694 empty bands, 150 eV screening cutoff): 8 s on 16 vCPUs (AMD EPYC).", "Our DFT code, DD-RSH-CAM single point (13 atoms, 36 k-points): 19 s on 16 vCPUs (AMD EPYC).", "Our DFT code, DD-RSH-CAM's screened stand-in single point with band energies (13 atoms, 36 k-points, bands at 3 k-points): 21 s on 16 vCPUs (AMD EPYC).", "Our DFT code, r²SCAN single point (13 atoms, 108 k-points): 6 s on 4 vCPUs (AMD EPYC).", "Our DFT code, HSE06 single point with band energies (13 atoms, 36 k-points, bands at 3 k-points): 30 s on 16 vCPUs (AMD EPYC).", "Our DFT code, r²SCAN single point with band energies (13 atoms, 128 k-points, bands at 4 k-points): 10 s on 4 vCPUs (AMD EPYC).", "Our DFT code, r²SCAN DFPT Γ-point phonons, permittivity and Born charges with their ground state (13 atoms, 108 k-points, further k-points of its own for the field's response): 18 s on 16 vCPUs (AMD EPYC).", "pydefect, finite-size charge corrections, 33 runs: 2 to 5 s each on 4 vCPUs (AMD EPYC), summing to 93 s.", "Its runs, timed or not, include those on the perfect crystal, and the semilocal search for the defect's structures."]}}